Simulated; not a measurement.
{"material": "amorphous Zn₄₄In₃₅Si₂₁ oxide", "family": "amorphous oxide semiconductors", "design": {"base": "Zn", "second": "Si", "second_percent": 21, "third": "In", "third_percent": 35, "fourth": null, "fourth_percent": 0}, "nominal_atomic_percent": {"In": 14.68, "O": 58.07, "Si": 8.81, "Zn": 18.45}, "method": "One cell of this glass, which learned potentials quenched from the melt and DFT then relaxed. One cell's values scatter about the glass's. Springs kept the hot anions from pairing. So fast a quench leaves more disorder than a real glass has, and the composition may really crystallise or unmix. VASP then calculated the cells in r²SCAN+rVV10 at one k-point, without spin. A cell counts as relaxed if no force is over 0.15 eV/Å. A learned potential proposes how the ions follow a strain or a field, and directions in which it slides are pinned. That can leave one cell's modulus a fifth too high. The moduli are Voigt's averages, an upper bound. Neighbours are counted within 1.32 times the cation's usual distance to its three nearest anions, and their means are over the cations. The mean bond length averages each kind of bond's median. The formation energy is from the elements' crystals and molecules, whose runs had their own cutoff and k-meshes, with no correction. The electrons' responses are plain r²SCAN's. ε∞ is from our DFT code, by perturbation theory on a 3×3×3 mesh, with the cells as VASP had relaxed them. The ions' part of κ is VASP's, with Born charges from a finite field at one k-point. The spectrum is VASP's, of independent electrons on a 3×3×3 mesh, with the empty bands raised by HSE06's shift. Tauc's line is fitted where α is 30,000 to 200,000 per cm, and no gap is given where it ends well below the cells' lowest transitions. The index is at 633 nm, from our DFT code's ε∞, with that spectrum's dispersion.", "check_against_measurements": {"summary": "Against measurements on dense films and bulk glasses of oxides and oxynitrides, this method's mean error, and its root-mean-square error in a change, were: density 1% low and 5% (45 cases); Young's modulus 18% low and 21% (29 cases); index 1% high and 3% (34 cases); dielectric constant κ 3% low and 37% (76 cases); Tauc gap 13% low and 23% (31 cases, and 1 with no value). Over amorphous materials of all sorts, they were 1% high and 2% for 50 bond lengths, and 1% high and 13% for 53 coordination numbers. No formation energy or thermal conductivity was compared. Those cases had ε∞ from VASP's finite field at one k-point, so the index and κ with our DFT code's ε∞ haven't been compared with measurements.", "properties": {"density": {"bar": "met", "least_change_taken_as_resolved": "12%"}, "Young's modulus": {"bar": "missed, with an error in a change of 21% (23% among films), against a bar of 11% and 64% for predicting no change", "least_change_taken_as_resolved": "26%"}, "refractive index": {"bar": "missed, with an error in a change of 4.1% among films, against a bar of 3.5% and 19% for predicting no change", "least_change_taken_as_resolved": "7%"}, "dielectric constant κ": {"bar": "missed, with an error in a change of 37% (45% among films), against a bar of 15% and 90% for predicting no change", "least_change_taken_as_resolved": "57%"}, "mean bond length": {"bar": "missed, with an error in a change of 2.7% among films, against a bar of 2% and 22% for predicting no change", "least_change_taken_as_resolved": "4%"}, "mean coordination number": {"bar": "missed, with an error in a change of 13% (15% among films), against a bar of 10% and 69% for predicting no change", "least_change_taken_as_resolved": "17%"}}}, "atoms_in_the_cell": {"In": 14, "O": 57, "Si": 9, "Zn": 18}, "density_g_per_cm3": 5.429, "youngs_modulus_gpa": 97.06, "mean_coordination": 4.756, "mean_bond_length_angstrom": 2.004, "formation_energy_ev_per_atom": -2.024, "static_dielectric_constant": 11.862, "refractive_index": 1.974, "bulk_modulus_gpa": 95.83, "shear_modulus_gpa": 36.456, "electronic_dielectric_constant": 3.748, "hse06_gap_between_levels_at_gamma_ev": 2.843, "failures": [], "structure_from_the_learned_potential": {"cubic_cell_side_angstrom": 10.67, "positions_angstrom": {"In": [[2.839, 5.06, 6.161], [9.672, 7.759, 7.126], [9.797, 1.671, 7.727], [2.329, 4.325, 9.113], [8.583, 9.002, 1.401], [2.302, 9.534, 1.33], [5.178, 7.122, 3.561], [5.517, 4.038, 2.98], [0.572, 2.431, 4.951], [8.168, 2.462, 0.457], [1.597, 10.221, 7.22], [4.414, 1.596, 0.662], [4.703, 1.15, 5.604], [10.629, 9.736, 4.326]], "O": [[0.002, 0.965, 3.382], [8.081, 0.96, 4.593], [4.095, 5.723, 2.271], [6.524, 3.984, 8.888], [2.84, 2.433, 10.062], [4.21, 8.436, 1.882], [0.128, 10.177, 1.187], [9.521, 8.376, 3.121], [8.97, 7.078, 0.556], [5.475, 9.566, 8.348], [10.434, 2.135, 0.909], [2.866, 1.691, 4.479], [3.924, 7.813, 9.682], [1.306, 8.134, 0.091], [3.903, 2.953, 2.244], [8.696, 9.554, 10.09], [2.055, 6.005, 7.849], [8.517, 0.679, 1.761], [6.721, 8.625, 2.583], [6.752, 5.733, 2.875], [1.407, 8.762, 5.661], [2.224, 6.511, 4.508], [2.53, 0.903, 1.855], [0.53, 0.456, 8.872], [6.23, 10.149, 5.651], [1.467, 3.24, 2.935], [5.534, 6.013, 7.596], [5.851, 2.421, 4.325], [5.389, 1.646, 9.463], [4.766, 5.261, 5.121], [8.83, 9.202, 5.489], [4.013, 8.384, 4.784], [8.259, 0.288, 7.229], [1.038, 5.122, 10.64], [6.505, 7.151, 5.388], [9.519, 6.479, 5.477], [7.992, 1.944, 9.133], [9.366, 2.992, 6.112], [0.289, 0.656, 6.023], [6.453, 2.689, 1.543], [7.734, 8.149, 7.838], [5.386, 0.235, 2.119], [0.213, 3.184, 8.784], [5.965, 9.224, 0.137], [8.969, 4.345, 0.594], [3.338, 3.474, 7.415], [3.444, 0.416, 7.092], [4.235, 5.059, 9.854], [6.173, 2.091, 7.019], [6.45, 6.237, 10.209], [0.436, 5.684, 2.531], [3.635, 10.321, 10.358], [1.012, 4.346, 5.463], [1.751, 8.869, 3.238], [7.262, 4.654, 5.976], [0.576, 8.581, 8.176], [9.281, 5.926, 8.28]], "Si": [[7.831, 10.509, 5.725], [5.644, 5.32, 9.109], [6.499, 2.395, 8.562], [10.173, 0.829, 1.854], [2.678, 2.116, 2.921], [5.551, 9.354, 1.718], [6.059, 5.68, 6.063], [4.695, 9.241, 9.719], [2.443, 8.148, 4.535]], "Zn": [[10.043, 4.757, 9.565], [4.31, 6.563, 0.504], [7.44, 2.715, 5.566], [3.659, 1.81, 8.376], [2.029, 7.435, 9.065], [2.319, 5.26, 2.725], [0.191, 4.029, 1.466], [7.444, 9.954, 8.729], [6.006, 8.53, 6.777], [9.164, 4.844, 6.637], [0.285, 5.855, 4.433], [10.61, 9.503, 9.858], [8.061, 7.15, 9.458], [7.731, 5.716, 1.233], [0.224, 6.799, 0.958], [6.868, 1.22, 3.016], [8.252, 7.542, 4.345], [1.039, 1.865, 10.069]]}}, "structure_relaxed_by_dft": {"cubic_cell_side_angstrom": 10.65, "positions_angstrom": {"In": [[2.844, 5.03, 6.146], [9.637, 7.752, 7.088], [9.792, 1.654, 7.722], [2.312, 4.298, 9.091], [8.552, 9.003, 1.383], [2.291, 9.522, 1.332], [5.158, 7.122, 3.56], [5.518, 4.046, 2.991], [0.577, 2.415, 4.957], [8.147, 2.461, 0.446], [1.599, 10.173, 7.22], [4.421, 1.621, 0.67], [4.692, 1.157, 5.603], [10.598, 9.714, 4.313]], "O": [[0.014, 0.977, 3.381], [8.094, 0.955, 4.577], [4.099, 5.72, 2.269], [6.498, 3.977, 8.879], [2.853, 2.43, 10.056], [4.194, 8.429, 1.893], [0.133, 10.168, 1.191], [9.501, 8.366, 3.089], [8.936, 7.091, 0.522], [5.462, 9.551, 8.325], [10.413, 2.142, 0.904], [2.863, 1.698, 4.485], [3.911, 7.796, 9.656], [1.31, 8.125, 0.097], [3.898, 2.968, 2.257], [8.68, 9.657, 10.093], [2.078, 5.98, 7.826], [8.496, 0.698, 1.774], [6.707, 8.62, 2.584], [6.763, 5.748, 2.889], [1.384, 8.714, 5.667], [2.237, 6.486, 4.49], [2.534, 0.908, 1.856], [0.553, 0.448, 8.86], [6.217, 10.136, 5.62], [1.463, 3.25, 2.93], [5.506, 5.993, 7.578], [5.849, 2.422, 4.32], [5.412, 1.62, 9.459], [4.761, 5.227, 5.098], [8.808, 9.167, 5.467], [4.005, 8.371, 4.808], [8.255, 0.277, 7.213], [1.04, 5.122, 10.615], [6.48, 7.134, 5.379], [9.494, 6.461, 5.45], [8.007, 1.97, 9.093], [9.359, 2.972, 6.103], [0.3, 0.634, 6.016], [6.437, 2.711, 1.537], [7.712, 8.133, 7.825], [5.379, 0.252, 2.11], [0.235, 3.17, 8.769], [5.944, 9.204, 0.138], [8.944, 4.347, 0.585], [3.34, 3.437, 7.393], [3.44, 0.388, 7.078], [4.202, 5.041, 9.84], [6.164, 2.083, 7.0], [6.416, 6.229, 10.193], [0.435, 5.687, 2.522], [3.618, 10.308, 10.34], [1.014, 4.33, 5.455], [1.751, 8.869, 3.25], [7.256, 4.64, 5.97], [0.551, 8.545, 8.169], [9.271, 5.913, 8.249]], "Si": [[7.821, 10.483, 5.706], [5.609, 5.308, 9.095], [6.498, 2.39, 8.542], [10.152, 0.84, 1.857], [2.674, 2.122, 2.922], [5.534, 9.347, 1.719], [6.046, 5.66, 6.047], [4.676, 9.229, 9.693], [2.434, 8.126, 4.542]], "Zn": [[10.02, 4.741, 9.536], [4.275, 6.557, 0.506], [7.441, 2.704, 5.551], [3.658, 1.769, 8.375], [2.006, 7.403, 9.049], [2.322, 5.217, 2.724], [0.175, 4.036, 1.46], [7.422, 9.935, 8.714], [5.971, 8.517, 6.755], [9.161, 4.826, 6.615], [0.29, 5.841, 4.422], [10.582, 9.478, 9.839], [8.029, 7.09, 9.41], [7.712, 5.721, 1.228], [0.21, 6.795, 0.95], [6.864, 1.221, 3.02], [8.227, 7.499, 4.297], [1.056, 1.838, 10.075]]}}, "run_times": ["r²SCAN response to a field in our DFT code, 4 runs (98 to 102 atoms): 25 to 27 s each on one H100."]}